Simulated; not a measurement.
{"formula": "TaMo2O6", "space_group": "P4_2nm", "property": "altermagnetism and spin splitting", "method": {"name": "r²SCAN+U (U = 2.7 eV on Mo)", "program": "dft", "known_error": "Its classing of a given order agreed with a second analysis for all 137 antiferromagnets in our tests, and r²SCAN overstated the largest splitting by 40% in the one metal that we set against photoemission (Yang et al., arXiv:2405.12575)."}, "notes": ["A mean splitting is over a k-mesh with points where symmetry allows no splitting, which in our tests made it typically 5% too low, and can hide most of a small one.", "The search can miss an order that alternates from cell to cell, which would be no altermagnet. In our tests on 166 altermagnets that such a search had put below all other sorts of order, a missed one cut that lead by over 25% in a quarter of them, and lay below the altermagnet in two.", "The remaining notes are on the crystal's structure and ground state.", "The gap in r²SCAN+U may be too narrow, but a U on Mo or W can also open a gap in a crystal that is really a metal.", "r²SCAN+U can choose the wrong magnetic order, or give one to a crystal that really has none.", "With a U, an order of the d orbitals can distort a crystal far more than it really does."], "caution": "The crystal's structure or ground state is in some doubt; see the notes after the results.", "values": {"is_altermagnet": true, "largest_spin_moment_within_a_sphere_μB": 1.69, "wave_type": "d", "mean_splitting_in_the_top_1_eV_of_filled_states_eV": 0.077, "mean_splitting_in_the_bottom_1_eV_of_empty_states_eV": 0.059, "largest_splitting_in_those_filled_states_eV": 0.333, "is_clearly_below_other_sorts_of_order": true, "best_other_order_less_best_altermagnet_meV_per_magnetic_atom": 1.9}, "structure": {"cell": {"a": 4.763, "c": 9.396}, "sites": [["Ta", "2a", 0, 0, 0], ["Mo", "2a", 0, 0, 0.3331], ["Mo", "2a", 0, 0, 0.664], ["O", "4c", 0.1898, 0.1898, 0.1588], ["O", "4c", 0.2012, 0.2012, 0.8394], ["O", "4c", 0.2064, 0.2064, 0.4931]], "relaxed_in": "r²SCAN+U (U = 2.7 eV on Mo)", "starting_structure": "a calculated one from the Alexandria database"}, "ground_state": {"method": "r²SCAN+U", "program": "dft", "energy_above_hull_meV_per_atom": 15, "magnetic_order": "antiferromagnetic"}, "notes_on_the_results": {"notes": ["In the calculated order, spins are opposed in all of the Mo1–Mo2 pairs at 3.11 Å and in none at 3.72 Å. An element's sites are numbered as they come in the structure. The real crystal's pattern can be another.", "It is an altermagnet, of d-wave type. No translation or inversion takes one spin's atoms to the other's, but a fourfold screw rotation does. So the two spins' bands are split, with a sign that changes across two surfaces through Γ. Of the orders that were searched, the best that isn't an altermagnet lies 1.9 meV per Mo higher.", "The splittings leave out spin–orbit coupling, and are between each band and the same band of the other spin at its k-point. The largest splitting found in the top 1 eV of the filled states is 0.33 eV, between −1.24 and −0.91 eV from the valence top, at a point near k = (0.31, 0.19, 0.12). Bands are paired in order of energy, which understates a splitting where they cross. Here k is in the reciprocal axes of the conventional cell.", "Its class and wave type belong to the distorted crystal, and can be others in space group P4_2/mnm, with which the relaxation began.", "The remaining notes are on the crystal's structure and ground state.", "The crystal's relaxation began in space group P4_2/mnm with 18 atoms in the primitive cell, and didn't keep that symmetry.", "A U works against bonds between atoms of Mo or W, and favours moments in their place: in our tests with r²SCAN, it removed the pairs of MoO₂'s measured structure, and took the real La₂Mo₂O₇ from 9 to 67 meV per atom above the hull. Here such atoms have moments and lie near enough to bond, so those moments, the structure and any gap may be false, and the crystal may seem more stable than it is."]}}